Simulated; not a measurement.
{"subject": "A step of wet etching: the Ge–Si bond of GeH(SiH₃)₂–SiH₃, attacked in water by H₂O₂, as an oxidant, with 3 further water molecules", "context": "The cluster is a free molecule that stands for one site of SiGe, with no lattice to hold it. The etchant is met in peroxide baths. Clusters and etchants are crossed systematically, so this needn't be a workable etch, and one step's rate isn't a film's etch rate.", "cluster_smiles": "[SiH3][GeH:1]([SiH3])[SiH3:2]", "etchant_smiles": "[OH:3][OH:4]", "numbered_atoms": "1 is the centre, 2 leaves it, and 3 or an atom like it attacks, and parts from 4. Protons on N, O, S and halogens are free to move, so the names are of the starting forms.", "total_charge": 0, "method": {"search": "A learned potential (OrbMol-v2), with a correction for the solvent that we fitted to DFT, searched at random for the complexes, intermediates and saddles, with protons passing directly or by way of the other molecules. It kept only paths on which the named etchant breaks the named bond, though a water may bind the centre too, and which leave the cluster's other bonds whole. So an attack by another of the molecules, on another bond or on a capping group may be faster. Most of that search ran on a quicker network that we taught to copy the potential, which then refined the lowest. All structures are closed shells, so no path by way of radicals, or of the solid's own electrons and holes, was searched.", "structures_and_vibrations": "B3LYP-D4 in PySCF, in a C-PCM continuum of water with SMD's radii (but at least 2 Å for metals), then converged the lowest candidates, followed each saddle downhill to both its ends by relaxations in short steps, and gave the vibrations, by differences of its forces. Its basis is def2-SVP on H to F, and def2-TZVP on heavier atoms without the main groups' f functions, with diffuse functions on N, chalcogens and halogens. Every structure, vibration and energy here is from DFT or beyond. ", "energies": "Final energies are single points by PySCF, in the def2-TZVPD basis with density fitting, in SMD's continuum of water at 25 °C, with SMD18's radii for Br and I and at least 2 Å for each metal. Elements past Kr have def2's scalar-relativistic core potentials, and there is no other relativity, no spin–orbit coupling and no counterpoise correction. The second continuum is C-PCM, with 1.2 times the van der Waals radii (1.32 Å for H, and at least 2.4 Å for metals) and no surface tensions. The values in a vacuum are on the same structures. There most ions with two or more negative charges don't bind their last electrons, which only the basis holds in. CCSD(T) is a composite estimate of its basis limit in a vacuum, with ωB97M-V's solvation energy added: Hartree–Fock in quadruple zeta, MP2's correlation extrapolated from triple and quadruple zeta (both by PySCF), and Psi4's DLPNO-CCSD(T) less its local MP2 in triple zeta, with its normal cut-offs, but for a tight one on pairs and looser ones on triples. The bases are jun-cc-pV(n+d)Z for H, B to F and Al to Cl, cc-pwCVnZ for the d block, and aug-cc-pwCVnZ less its highest diffuse shell for the heavier p block, with core potentials from Cu on. The d block's outer cores and the heavier p block's d shells are correlated, and other cores are frozen. On 14 small reactions of ours, the local approximation was 0.014 eV (0.6% of their mean size) from canonical CCSD(T) on average, and at most 0.04 eV (3%), and bound every complex a little too weakly.", "charges_and_bond_orders": "Charges, Wiberg's bond orders (both in intrinsic atomic orbitals) and frontier levels are ωB97M-V's in SMD. Atoms are numbered by their lines in that point's own structure, and angles are in degrees.", "free_energies": "A free energy adds to each method's energy the zero-point and thermal terms of a rigid rotor and harmonic oscillator, with Grimme's free-rotor entropy for soft modes, at 1 mol/L. Each state is the lowest arrangement that was found for it, with no symmetry number or entropy of conformers, so values are for one bond. Changes of conformer and of hydrogen bonds, the moves of protons away from an intermediate's centre or within the reactants' and products' complexes, and a metal's uptake of water are all taken to be fast.", "barriers_and_rates": "The barrier is the largest rise in free energy along the path, from the separate reactants, their complex, or any intermediate that is reached before that rise's top. B3LYP-D4, with estimated thermal terms, judges which minima off the path are so reached. But where such a minimum seemed deep enough to raise the barrier, and its way in lay within about 30 kJ/mol of that top, ωB97M-V at 25 °C settles it for all methods. Every method's barrier is along the path that is lowest by ωB97M-V, which needn't be its own lowest. Rates are Eyring's, with no tunnelling or recrossing. The continuum is that of pure water at 25 °C at every temperature, which is a rough stand-in for a hot or concentrated bath, and its own entropy is counted in the energy. Bringing molecules together costs a gas's entropy here, so a barrier from the separate reactants probably grows too fast with temperature, by roughly 15 kJ/mol in 100 K, and these rates give no reliable activation energy."}, "known_errors": "These calculations missed their check against measurements, in every method. On 31 measured rates of molecules in water, ωB97M-V's barriers are 13 kJ/mol (17%) off on average, which is over a hundredfold in rate. It orders 49 of 53 clearly different pairs of molecules' rates rightly, but its differences are about as far off as the measured ones are large. Against 19 etch rates of Si, Ge and their compounds, each taken as one site's barrier, it's 27 kJ/mol (30%) off, and orders only 16 of 21 clear pairs rightly, so it doesn't predict selectivities. Its 22 activation energies are 30 kJ/mol (51%) too low on average. No molecule tested an oxidation, fluoride's attack on Si, or any bond of Si or Ge but Si–O, and nothing tested HfO₂, ZrO₂, a low-k film or any III–V compound but AlN. For bonds of Ge, ωB97M-V rightly makes SiGe slower than Si in TMAH, but with a barrier 40 kJ/mol (46%) too high. That of Ge in H₂O₂ is 57 (83%) too high, which wrongly makes it slower than Si there, though it really etches far faster. In our oxidations by peroxides, ωB97M-V is on average 14 kJ/mol (about 12% of the barrier) above CCSD(T) at 100 highest saddles whose O–O is over 1.7 Å, by up to 49, but on average level with it at 292 shorter ones. So a barrier with a long O–O is probably too high, and its choice between two mechanisms with unlike O–O lengths is unreliable. The products' complex is the lowest oxidised form that was found, which may lie further steps beyond the last saddle. In our own tests, three new searches in place of the one, with an earlier and less thorough way of following them up, moved 102 barriers by 4 kJ/mol (6%) on average, 13 of them by over 10, and by at most 26. Converging and vibrating the structures again in a triple-zeta basis on every atom moved 21 smaller cases' barriers by 1.2 kJ/mol (1.4%) on average, and by at most 4. The forces leave out the grid's response. Adding it, on a finer grid, moved 34 structures' free energies by 0.3 kJ/mol on average (0.4% of a typical barrier), and by at most 3.", "separate_reactants": {"about": "The zero of every level is the cluster alone at 1 mol/L, and the etchant together with its waters at 1 mol/L, each in the continuum.", "cluster": {"centre": "Ge2", "centre's_charge": -0.13, "centre's_neighbours": [{"atoms": "Ge2–Si4", "group": "SiH₃, which leaves", "length_ang": 2.391, "bond_order": 0.99, "charge": 0.45}, {"atoms": "Ge2–Si1", "group": "SiH₃", "length_ang": 2.391, "bond_order": 0.99, "charge": 0.45, "angle_from_the_leaving_atom": 110}, {"atoms": "Ge2–Si3", "group": "SiH₃", "length_ang": 2.391, "bond_order": 0.99, "charge": 0.45, "angle_from_the_leaving_atom": 110}, {"atoms": "Ge2–H8", "group": "H", "length_ang": 1.547, "bond_order": 0.97, "charge": -0.05, "angle_from_the_leaving_atom": 108}], "highest_filled_eV": -9.609, "lowest_empty_eV": 1.008}, "etchant_with_its_waters": {"molecules": "H₂O₂ + 3 H₂O", "highest_filled_eV": -10.452}}, "mechanism": "oxidation in one step", "lowest_path_found": [{"point": "the reactants' complex", "molecules": "GeSi₃H₁₀ + H₂O₂ + 3 H₂O", "free_energy_at_25_C_kJ_per_mol": {"ωB97M-V": 29.0, "PBE0-D3(BJ)": 32.0, "r²SCAN-D4": 30.4, "LC-ωPBE-D3(BJ)": 31.3, "ωB97M-V in C-PCM": 34.1}, "energy_without_thermal_terms_by_ωB97M-V_kJ_per_mol": -23.2, "centre": "Ge2", "centre's_charge": -0.13, "centre's_neighbours": [{"atoms": "Ge2–Si4", "group": "SiH₃, which leaves", "length_ang": 2.396, "bond_order": 0.99, "charge": 0.44}, {"atoms": "Ge2–Si1", "group": "SiH₃", "length_ang": 2.392, "bond_order": 0.99, "charge": 0.45, "angle_from_the_leaving_atom": 110}, {"atoms": "Ge2–Si3", "group": "SiH₃", "length_ang": 2.392, "bond_order": 0.99, "charge": 0.46, "angle_from_the_leaving_atom": 111}, {"atoms": "Ge2–H13", "group": "H", "length_ang": 1.55, "bond_order": 0.96, "charge": -0.06, "angle_from_the_leaving_atom": 108}]}, {"point": "saddle 1", "what": "Between the two ends of its descents, Ge2–O6 forms, Si4–O6 forms, Ge2–Si4 breaks, O5–O6 breaks, H21 moves from O6 to O7, H24 moves from O7 to O8, H26 moves from O9 to O5 and H27 moves from O8 to O9.", "unstable_mode_per_cm": "293i", "that_mode_mostly_changes": ["O5–O6", "Ge2–O6"], "free_energy_at_25_C_kJ_per_mol": {"ωB97M-V": 129.8, "PBE0-D3(BJ)": 115.2, "r²SCAN-D4": 88.2, "LC-ωPBE-D3(BJ)": 148.4, "ωB97M-V in C-PCM": 140.0}, "energy_without_thermal_terms_by_ωB97M-V_kJ_per_mol": 79.3, "centre": "Ge2", "centre's_charge": -0.21, "centre's_neighbours": [{"atoms": "Ge2–Si4", "group": "SiH₃(O), which leaves", "length_ang": 2.584, "bond_order": 0.61, "charge": 0.74}, {"atoms": "Ge2–Si1", "group": "SiH₃", "length_ang": 2.398, "bond_order": 1.0, "charge": 0.4, "angle_from_the_leaving_atom": 114}, {"atoms": "Ge2–Si3", "group": "SiH₃", "length_ang": 2.396, "bond_order": 1.0, "charge": 0.4, "angle_from_the_leaving_atom": 125}, {"atoms": "Ge2–O6", "group": "O(O)(Si)", "length_ang": 2.717, "bond_order": 0.12, "charge": -0.55, "hydrogen_bonds_accepted": 1, "angle_from_the_leaving_atom": 39}, {"atoms": "Ge2–H13", "group": "H", "length_ang": 1.568, "bond_order": 0.94, "charge": -0.09, "angle_from_the_leaving_atom": 101}], "other_changing_bonds": [{"atoms": "Si4–O6", "length_ang": 1.774, "bond_order": 0.52}, {"atoms": "O5–O6", "length_ang": 1.569, "bond_order": 0.87}, {"atoms": "O5–H26", "length_ang": 1.691, "bond_order": 0.12}, {"atoms": "O7–H24", "length_ang": 1.437, "bond_order": 0.24}, {"atoms": "O8–H24", "length_ang": 1.06, "bond_order": 0.59}, {"atoms": "O8–H27", "length_ang": 1.062, "bond_order": 0.59}, {"atoms": "O9–H27", "length_ang": 1.434, "bond_order": 0.24}], "other_imaginary_modes_counted_as_real_per_cm": ["13i"]}, {"point": "the products' complex", "molecules": "GeSi₃H₁₀O + 4 H₂O", "free_energy_at_25_C_kJ_per_mol": {"ωB97M-V": -389.7, "PBE0-D3(BJ)": -371.3, "r²SCAN-D4": -380.8, "LC-ωPBE-D3(BJ)": -382.1, "ωB97M-V in C-PCM": -386.4}, "energy_without_thermal_terms_by_ωB97M-V_kJ_per_mol": -443.0, "centre": "Ge2", "centre's_charge": 0.47, "centre's_neighbours": [{"atoms": "Ge2–Si4", "group": "SiH₃(O), which leaves", "length_ang": 3.18, "bond_order": 0, "charge": 1.02}, {"atoms": "Ge2–Si1", "group": "SiH₃", "length_ang": 2.396, "bond_order": 0.97, "charge": 0.45}, {"atoms": "Ge2–Si3", "group": "SiH₃", "length_ang": 2.398, "bond_order": 0.97, "charge": 0.44}, {"atoms": "Ge2–O6", "group": "O(Si)", "length_ang": 1.853, "bond_order": 0.67, "charge": -0.96, "hydrogen_bonds_accepted": 1}, {"atoms": "Ge2–H13", "group": "H", "length_ang": 1.547, "bond_order": 0.94, "charge": -0.07}], "imaginary_modes_counted_as_real_per_cm": ["8i"]}], "barrier": {"at_25_C_kJ_per_mol": {"ωB97M-V": 129.8, "PBE0-D3(BJ)": 115.2, "r²SCAN-D4": 88.2, "LC-ωPBE-D3(BJ)": 148.4, "ωB97M-V in C-PCM": 140.0}, "range_over_the_methods_kJ_per_mol": 60.2, "that_range_as_percent_of_ωB97M-V's_barrier": 46, "by_ωB97M-V_it_runs": "from the separate reactants to saddle 1", "its_parts_by_ωB97M-V_kJ_per_mol": {"energy_in_a_vacuum": 81.7, "the_continuum": -2.5, "zero_point_energy": -2.2, "thermal_enthalpy": -2.4, "minus_T_times_entropy": 55.1}, "the_same_rise_by_the_structures'_B3LYP-D4_kJ_per_mol": 128.4}, "rates": [{"celsius": 25, "barrier_by_ωB97M-V_kJ_per_mol": 129.8, "log10_of_the_rate_per_second_with_1_mol_per_L_of_etchant": {"ωB97M-V": -9.9, "PBE0-D3(BJ)": -7.4, "r²SCAN-D4": -2.7, "LC-ωPBE-D3(BJ)": -13.2, "ωB97M-V in C-PCM": -11.7}, "log10_of_the_dilute_rate_constant_from_the_separate_reactants_by_ωB97M-V_L_per_mol_s": -9.9}, {"celsius": 80, "barrier_by_ωB97M-V_kJ_per_mol": 140.4, "log10_of_the_rate_per_second_with_1_mol_per_L_of_etchant": {"ωB97M-V": -7.9, "PBE0-D3(BJ)": -5.7, "r²SCAN-D4": -1.8, "LC-ωPBE-D3(BJ)": -10.7, "ωB97M-V in C-PCM": -9.4}}], "another_path": {"mechanism": "oxidation in several steps", "points": ["the reactants' complex", {"point": "saddle 2", "what": "Between the two ends of its descents, Si4–O6 forms, H24 moves from O9 to O7 and H27 moves from O6 to O9.", "unstable_mode_per_cm": "337i", "that_mode_mostly_changes": ["O9–H24", "O7–H24"], "free_energy_at_25_C_kJ_per_mol": {"ωB97M-V": 98.9, "PBE0-D3(BJ)": 90.4, "r²SCAN-D4": 79.1, "LC-ωPBE-D3(BJ)": 99.5, "ωB97M-V in C-PCM": 108.9}, "energy_without_thermal_terms_by_ωB97M-V_kJ_per_mol": 48.7, "note": "By ωB97M-V, with the thermal terms, it lies under a neighbouring minimum, and so is no barrier from that side.", "centre": "Ge2", "centre's_charge": -0.16, "centre's_neighbours": [{"atoms": "Ge2–Si4", "group": "SiH₃(O), which leaves", "length_ang": 2.415, "bond_order": 0.91, "charge": 0.56}, {"atoms": "Ge2–Si1", "group": "SiH₃", "length_ang": 2.391, "bond_order": 0.99, "charge": 0.43, "angle_from_the_leaving_atom": 109}, {"atoms": "Ge2–Si3", "group": "SiH₃", "length_ang": 2.392, "bond_order": 1.0, "charge": 0.43, "angle_from_the_leaving_atom": 109}, {"atoms": "Ge2–H13", "group": "H", "length_ang": 1.549, "bond_order": 0.95, "charge": -0.07, "angle_from_the_leaving_atom": 117}], "other_changing_bonds": [{"atoms": "Si4–O6", "length_ang": 2.03, "bond_order": 0.28}, {"atoms": "O6–H27", "length_ang": 1.561, "bond_order": 0.18}, {"atoms": "O7–H24", "length_ang": 1.144, "bond_order": 0.48}, {"atoms": "O9–H24", "length_ang": 1.287, "bond_order": 0.35}, {"atoms": "O9–H27", "length_ang": 1.025, "bond_order": 0.67}]}, {"point": "intermediate 1", "what": "an intermediate with the bond whole", "molecules": "GeSi₃H₁₁O₂⁻ + H₃O⁺ + 2 H₂O", "free_energy_at_25_C_kJ_per_mol": {"ωB97M-V": 103.0, "PBE0-D3(BJ)": 95.5, "r²SCAN-D4": 84.2, "LC-ωPBE-D3(BJ)": 104.7, "ωB97M-V in C-PCM": 113.1}, "energy_without_thermal_terms_by_ωB97M-V_kJ_per_mol": 47.8, "centre": "Ge2", "centre's_charge": -0.16, "centre's_neighbours": [{"atoms": "Ge2–Si4", "group": "SiH₃(O), which leaves", "length_ang": 2.417, "bond_order": 0.9, "charge": 0.56}, {"atoms": "Ge2–Si1", "group": "SiH₃", "length_ang": 2.391, "bond_order": 0.99, "charge": 0.43, "angle_from_the_leaving_atom": 109}, {"atoms": "Ge2–Si3", "group": "SiH₃", "length_ang": 2.391, "bond_order": 1.0, "charge": 0.43, "angle_from_the_leaving_atom": 109}, {"atoms": "Ge2–H13", "group": "H", "length_ang": 1.549, "bond_order": 0.95, "charge": -0.07, "angle_from_the_leaving_atom": 118}]}, {"point": "saddle 3", "what": "Between the two ends of its descents, Ge2–O6 forms, Ge2–Si4 breaks, O5–O6 breaks and H26 moves from O9 to O5.", "unstable_mode_per_cm": "477i", "that_mode_mostly_changes": ["O5–O6", "Ge2–O6", "O5–H26"], "free_energy_at_25_C_kJ_per_mol": {"ωB97M-V": 134.2, "PBE0-D3(BJ)": 118.7, "r²SCAN-D4": 87.6, "LC-ωPBE-D3(BJ)": 153.3, "ωB97M-V in C-PCM": 142.3}, "energy_without_thermal_terms_by_ωB97M-V_kJ_per_mol": 83.7, "centre": "Ge2", "centre's_charge": -0.15, "centre's_neighbours": [{"atoms": "Ge2–Si4", "group": "SiH₃(O), which leaves", "length_ang": 2.52, "bond_order": 0.71, "charge": 0.68}, {"atoms": "Ge2–Si1", "group": "SiH₃", "length_ang": 2.4, "bond_order": 0.98, "charge": 0.42, "angle_from_the_leaving_atom": 103}, {"atoms": "Ge2–Si3", "group": "SiH₃", "length_ang": 2.391, "bond_order": 0.99, "charge": 0.42, "angle_from_the_leaving_atom": 124}, {"atoms": "Ge2–O6", "group": "O(O)(Si)", "length_ang": 2.632, "bond_order": 0.15, "charge": -0.56, "hydrogen_bonds_accepted": 1, "angle_from_the_leaving_atom": 41}, {"atoms": "Ge2–H13", "group": "H", "length_ang": 1.557, "bond_order": 0.95, "charge": -0.08, "angle_from_the_leaving_atom": 108}], "other_changing_bonds": [{"atoms": "Si4–O6", "length_ang": 1.813, "bond_order": 0.45}, {"atoms": "O5–O6", "length_ang": 1.619, "bond_order": 0.81}, {"atoms": "O5–H26", "length_ang": 1.448, "bond_order": 0.23}, {"atoms": "O9–H26", "length_ang": 1.058, "bond_order": 0.6}]}, "the products' complex"], "barrier_at_25_C_kJ_per_mol": {"ωB97M-V": 134.2, "PBE0-D3(BJ)": 118.7, "r²SCAN-D4": 87.6, "LC-ωPBE-D3(BJ)": 153.3, "ωB97M-V in C-PCM": 142.3}}, "net_reaction": {"about": "That bond's reaction with the neutral reagent, between separate molecules in the continuum with no explicit water, each at 1 mol/L but for water, which is pure. The path's own products may differ from these, as by taking up water. Against eight measured equilibria, ωB97M-V's net reactions are 28 kJ/mol (109%) too favourable for the four in which HF replaces a borate's OH, and 6 (47%) off on average for the rest.", "smiles": "OO + [SiH3][GeH]([SiH3])[SiH3] >> O + [SiH3][O][GeH]([SiH3])[SiH3]", "free_energy_at_25_C_kJ_per_mol": {"ωB97M-V": -410.6, "PBE0-D3(BJ)": -389.5, "r²SCAN-D4": -400.3, "LC-ωPBE-D3(BJ)": -403.6, "CCSD(T)": -415.7, "ωB97M-V in C-PCM": -409.4}, "energy_without_thermal_terms_by_ωB97M-V_kJ_per_mol": -423.3}, "other_saddles_or_held_points": {"about": "These are the structures' own B3LYP-D4 energies, with no thermal terms, above the reactants' complex. None is on the paths above.", "list": [{"between": ["the products' complex", "an intermediate with the bond broken and nothing in its place"], "is_a_saddle": true, "energy_kJ_per_mol": 97.0, "changing_bonds_ang": ["Ge–O 3.07", "O–O 1.49"]}, {"between": ["intermediate 1", "an intermediate with the bond broken and nothing in its place"], "is_a_saddle": true, "energy_kJ_per_mol": 97.3, "changing_bonds_ang": ["Ge–Si 3.09", "O–H 1.09", "O–H 1.38"]}, {"between": ["the reactants' complex", "an intermediate with the bond broken and nothing in its place"], "is_a_saddle": true, "energy_kJ_per_mol": 101.5, "changing_bonds_ang": ["Ge–Si 3.15"]}]}, "starts_in_the_search": 7612, "series": ["Ge–SiH₃, with H or SiH₃ on the centre, in which what changes is the number of SiH₃ groups on the centre", "GeH–SiH₃, with SiH₃ or GeH₃ on the centre, in which what changes is the number of GeH₃ groups on the centre", "MH with three M′H₃ groups, one of which leaves, in which what changes is the elements M and M′", "GeH(SiH₃)₂–SiH₃ with each etchant"], "structures_ang": {"the separate cluster": ["Si 1.517 1.681 0.146", "Ge -0.335 0.299 -0.470", "Si 0.434 -1.801 -1.315", "Si -1.781 -0.033 1.405", "H 1.044 3.000 0.644", "H 2.298 1.022 1.225", "H 2.415 1.908 -1.017", "H -1.134 1.016 -1.584", "H 1.203 -2.516 -0.263", "H -0.711 -2.656 -1.726", "H 1.320 -1.600 -2.492", "H -2.950 -0.870 1.029", "H -2.279 1.270 1.921", "H -1.041 -0.719 2.496"], "the reactants' complex": ["Si 0.218 -3.257 0.010", "Ge -1.506 -1.767 -0.719", "Si -2.702 -0.810 1.120", "Si -0.584 -0.063 -2.129", "O 0.440 -0.281 1.641", "O 0.332 0.846 2.536", "O -0.399 2.757 0.787", "O 2.770 0.371 0.462", "O 1.909 2.716 -0.767", "H 1.512 -2.539 0.137", "H 0.400 -4.359 -0.973", "H -0.119 -3.861 1.326", "H -2.510 -2.586 -1.569", "H -4.158 -1.078 0.960", "H -2.520 0.662 1.167", "H -2.273 -1.395 2.415", "H -1.237 1.247 -1.867", "H -0.784 -0.404 -3.563", "H 0.872 0.086 -1.887", "H 1.319 -0.117 1.199", "H 0.005 1.569 1.930", "H 0.372 2.783 0.175", "H -1.139 2.439 0.246", "H 2.530 1.190 -0.029", "H 3.004 -0.273 -0.224", "H 2.481 3.493 -0.663", "H 1.770 2.631 -1.724"], "saddle 1": ["Si -1.503 -0.989 -2.555", "Ge -1.646 0.993 -1.212", "Si -0.240 2.617 -2.273", "Si -1.718 0.532 1.330", "O 0.868 1.044 2.256", "O -0.030 0.946 0.972", "O 1.743 -0.508 -0.491", "O 2.147 -2.471 0.993", "O 1.397 -1.440 3.134", "H -2.274 -2.115 -1.957", "H -1.989 -0.821 -3.955", "H -0.085 -1.450 -2.655", "H -3.109 1.489 -1.478", "H 1.173 2.146 -2.295", "H -0.611 2.937 -3.683", "H -0.254 3.907 -1.524", "H -1.342 -0.107 2.646", "H -2.808 -0.466 0.981", "H -2.454 1.773 1.714", "H 1.647 1.470 1.855", "H 1.045 0.024 -0.025", "H 0.555 -1.813 3.441", "H 1.358 -0.757 -1.347", "H 2.002 -1.670 0.314", "H 3.100 -2.666 1.037", "H 1.185 -0.510 2.840", "H 1.841 -2.095 1.938"], "the products' complex": ["Si -3.200 0.653 -0.429", "Ge -1.808 -0.975 0.643", "Si -0.207 -0.231 2.265", "Si -0.710 -3.210 -1.335", "O 1.098 0.142 -1.624", "O -0.793 -1.675 -0.740", "O 0.493 2.719 -0.777", "O 3.130 0.035 0.180", "O 2.745 2.676 0.817", "H -2.362 1.765 -0.943", "H -4.183 1.187 0.548", "H -3.918 0.012 -1.560", "H -2.626 -2.183 1.160", "H -0.903 -0.008 3.558", "H 0.424 1.034 1.823", "H 0.831 -1.279 2.432", "H 0.284 -3.210 -2.435", "H -0.285 -4.166 -0.281", "H -2.031 -3.646 -1.858", "H 3.958 -0.145 -0.291", "H 0.395 -0.480 -1.332", "H 1.249 2.781 -0.142", "H -0.302 2.709 -0.222", "H 0.781 1.040 -1.369", "H 2.419 -0.007 -0.513", "H 2.957 1.722 0.660", "H 2.562 2.741 1.767"], "saddle 2": ["Si -2.046 -1.431 2.621", "Ge -1.118 -0.482 0.632", "Si -2.915 -0.058 -0.888", "Si 0.382 -2.085 -0.375", "O 2.751 -0.795 -1.451", "O 1.545 -0.456 -0.710", "O 1.500 3.131 -0.090", "O 2.474 1.154 1.210", "O 0.733 1.690 -1.884", "H -0.983 -1.757 3.611", "H -2.774 -2.690 2.308", "H -3.007 -0.504 3.279", "H -0.535 0.902 1.009", "H -3.452 -1.335 -1.431", "H -2.430 0.756 -2.038", "H -4.044 0.679 -0.257", "H 0.455 -2.266 -1.859", "H 1.525 -2.640 0.406", "H -0.598 -3.248 -0.117", "H 2.396 -1.155 -2.286", "H 2.133 0.464 0.569", "H 1.932 2.419 0.518", "H 2.209 3.720 -0.402", "H 1.106 2.520 -0.974", "H 2.013 0.982 2.045", "H -0.233 1.698 -1.976", "H 0.982 0.786 -1.469"], "intermediate 1": ["Si -2.712 2.379 0.049", "Ge -1.183 0.574 -0.296", "Si -2.067 -0.803 -2.040", "Si -1.043 -0.734 1.732", "O 1.646 -1.666 2.219", "O 0.911 -0.833 1.277", "O 2.464 1.288 0.993", "O 1.857 -1.614 -1.054", "O 3.127 0.511 -1.287", "H -2.853 3.226 -1.167", "H -4.062 1.861 0.398", "H -2.264 3.261 1.163", "H 0.128 1.181 -0.853", "H -3.268 -1.541 -1.566", "H -2.458 -0.026 -3.248", "H -1.053 -1.811 -2.463", "H -0.990 -2.230 1.704", "H -2.568 -0.639 1.954", "H -0.647 -0.091 3.019", "H 1.845 0.521 1.200", "H 2.905 0.922 -0.334", "H 3.187 1.231 1.636", "H 1.225 -2.538 2.106", "H 1.144 -1.735 -1.702", "H 1.405 -1.382 -0.182", "H 2.585 -0.408 -1.297", "H 2.740 1.097 -1.962"], "saddle 3": ["Si -3.527 1.360 -1.843", "Ge -1.315 0.520 -1.437", "Si 0.214 2.129 -2.324", "Si -1.396 -0.150 0.991", "O 1.136 0.783 2.022", "O 0.226 0.605 0.694", "O 1.975 -1.036 -0.690", "O 2.621 -2.825 1.152", "O 1.769 -1.424 3.024", "H -3.735 2.633 -1.099", "H -3.762 1.642 -3.287", "H -4.571 0.399 -1.394", "H -1.190 -0.776 -2.289", "H 1.619 1.643 -2.281", "H -0.086 2.502 -3.736", "H 0.141 3.376 -1.515", "H -0.819 -1.316 1.737", "H -2.733 -0.832 0.659", "H -1.920 0.894 1.923", "H 1.916 1.202 1.618", "H 1.484 -1.357 -1.462", "H 0.947 -1.828 3.356", "H 1.338 -0.447 -0.215", "H 2.425 -2.216 0.380", "H 3.586 -2.923 1.180", "H 1.503 -0.502 2.579", "H 2.151 -2.056 2.257"]}, "run_times": ["search by a learned potential (OrbMol-v2) plus a model of solvation (27 atoms): 552 s on 32 vCPUs (AMD EPYC).", "convergence of saddles, with the descents to their ends, by B3LYP-D4 in C-PCM water, in PySCF, 6 runs (27 atoms): 809 to 2,045 s each on 8 vCPUs (AMD EPYC, Intel Xeon).", "relaxation of the lowest candidates by B3LYP-D4 in C-PCM water, in PySCF, 3 runs (27 atoms): 459 to 735 s each on 8 vCPUs (AMD EPYC, Intel Xeon).", "vibrations by B3LYP-D4 in C-PCM water, in PySCF, 8 runs (14 to 27 atoms): 105 to 1,197 s each on 16 vCPUs (AMD EPYC, Intel Xeon).", "search by a learned potential (OrbMol-v2) plus a model of solvation, 3 runs (13 to 15 atoms): 23 to 121 s each on 16 vCPUs (AMD EPYC).", "relaxation of the lowest candidates by B3LYP-D4 in C-PCM water, in PySCF, 5 runs (3 to 15 atoms): 17 to 232 s each on 4 vCPUs (AMD EPYC, Intel Xeon).", "vibrations by B3LYP-D4 in C-PCM water, in PySCF, 3 runs (3 to 13 atoms): 7 to 184 s each on 4 vCPUs (AMD EPYC, Intel Xeon).", "search by a learned potential (OrbMol-v2) plus a model of solvation, 2 runs (3 to 4 atoms): 10 to 60 s each on 4 vCPUs (AMD EPYC).", "def2-TZVPD single points in PySCF, in four functionals in SMD water, and in ωB97M-V also in C-PCM and a vacuum, 11 runs (3 to 27 atoms): 18 to 1,149 s each on 4 vCPUs (AMD EPYC, Intel Xeon)."]}